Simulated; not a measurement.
{"fragment": "Zn(C2H5)Cl", "formula": "ZnC2H5Cl", "face": "Mo(110)", "about": "Part of a network of reactions for the thermal atomic layer deposition of Mo on itself. The slab was cut from the crystal at rev-vdW-DF2's lattice (a = 3.149 Å), and is 6.7 Å thick, with its lowest 50% of atoms held. In rev-vdW-DF2's tests of this slab with Cl, CO and an adatom, a finer k-mesh than the energies' moved an energy of adsorption by up to 0.03 eV (1.5%), a wider cell (where the site was the same) by 0.02 eV (0.8%), and more held layers by 0.02 eV (0.9%), where the percentages are of those energies' mean size. ", "method": "Plane-wave PAW DFT. rev-vdW-DF2 made the structures and vibrations, from starts that learned potentials proposed, and r²SCAN+rVV10, optB88-vdW and RPBE are single points on those structures. optB88-vdW is close kin to rev-vdW-DF2, so their agreement shows little, and RPBE has no dispersion, so it binds large fragments too weakly. A star marks what is adsorbed. Each fragment is alone in its cell on a clean face, where a film that grows is crowded and rough. Energies are electronic, with no zero-point energy unless they say so. The slab is Mo64, with its lowest 32 atoms held, in a cell of 1.12 nm² by 25 Å, with a dipole correction. Its k-mesh is 2×2 shifted for structures and 3×3 for energies, which are extrapolated from a Gaussian smearing of 0.2 eV. Each energy had a search for lower electronic states. rev-vdW-DF2's also tested for a magnet, and the other methods have spin only where it found one. Free molecules and solids were relaxed in rev-vdW-DF2 too, in cells and meshes of their own, and each method has one cutoff for them and the slab. Atoms count as bonded within 1.22 times the sum of their covalent radii plus 0.1 Å, and hollows of different stacking aren't told apart. Wavenumbers are with the slab held still, so by the reduced mass the stretch of a bond to one of its atoms is too low, by up to about half where that atom is much the lighter.", "search": "The learned potential PET-MAD relaxed 112 starts, which were made by docking it at random sites. It then tried 64 changes to the lowest. Another learned potential relaxed 144 more starts. DFT relaxed 4 of the proposed structures.", "known_errors": ["Against 9 binding energies of H, O and small molecules on Ru, Rh and Ir, derived from measurements, the mean absolute error was 0.33 eV (29% of the mean size) in rev-vdW-DF2, 0.49 (43%) in r²SCAN+rVV10, 0.33 (29%) in optB88-vdW and 0.29 (25%) in RPBE. In rev-vdW-DF2, all of them were too strong. RPBE's error is mostly that of NH₃ and two alkanes, which it binds too weakly or not at all. In rev-vdW-DF2, 7 differences between them of over 0.2 eV (0.61 on average) were 25% off, and 100% had the right sign. So rev-vdW-DF2 missed our pass mark (0.2 eV and 25%, with differences under 50% off and 85% right in sign). Trends between faces are barely tested. No measured case had a halogen, a precursor or a large ligand, or was on Mo or a compound.", "In all 26 whole reactions that were checked against tabulated enthalpies (of metal halides, carbonyls and RuO₄), all four methods put the way from the gaseous precursor to the film too far uphill, by a mean 1.6 to 1.9 eV a molecule (47% to 57% of the mean size). Their spread doesn't show this error, and how it's shared among the steps is unknown.", "A random 75 early fragments were searched again, about three times as hard and from another seed. In rev-vdW-DF2 that found a state over 0.1 eV lower (3% of a mean formation energy) in 6 of them, by at most 0.8 eV. The larger ones among them had had about 50 to 65 starts on PET-MAD, where later ones have 112."], "first_starts_that_became_something_else_on_PET-MAD": {"Zn(C2H5)* + Cl*": 94, "Zn* + C2H5* + Cl*": 10, "ZnCl* + C2H5*": 7}, "outcome": "No minimum was found in which it stays whole. In rev-vdW-DF2 the lowest of its starts relaxed to Zn(C2H5)* + Cl*.", "run_times": ["a search for a fragment's poses with the learned potential PET-MAD (73 atoms): 410 s on 16 vCPUs (AMD EPYC).", "relaxations with a learned potential, and not DFT (73 atoms): 23 s on one shared H100.", "rev-vdW-DF2 relaxation of a slab, 5 runs (64 to 73 atoms): 29 to 1,445 s each on 16 vCPUs (AMD EPYC, Intel Xeon).", "rev-vdW-DF2 single point on a slab, with a search for lower electronic states, 2 runs (64 atoms): 20 to 281 s each on 16 vCPUs (AMD EPYC).", "r²SCAN+rVV10 single point on a slab, with a search for lower electronic states (64 atoms): 166 s on 16 vCPUs (AMD EPYC).", "optB88-vdW single point on a slab, with a search for lower electronic states (64 atoms): 41 s on 16 vCPUs (AMD EPYC).", "RPBE single point on a slab, with a search for lower electronic states (64 atoms): 45 s on 16 vCPUs (AMD EPYC)."]}